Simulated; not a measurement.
{"formula": "KBaB5O9", "space_group": "P2_1/c", "property": "spin–orbit splittings at the band edges", "method": {"name": "r²SCAN with spin–orbit coupling", "program": "dft", "known_error": "In our tests on 11 semiconductors with no atom heavier than tellurium, r²SCAN's split-off energies were typically 5% under the measured ones (in Carrier and Wei, arXiv:cond-mat/0403409), while its gaps are usually too narrow, and its spin splittings have had only one test against measurement (Sakano et al., arXiv:1205.3005)."}, "notes": ["The bands, and so the gap, were made self-consistent with spin–orbit coupling, with no atom moved.", "The crystal has an inversion, which with time reversal keeps every level twofold, so no band's spins are split.", "Coordinates of k are in the reciprocal axes of the conventional cell.", "The remaining notes are on the crystal's structure and ground state.", "The gap in r²SCAN is typically 20 to 30% too narrow, by our tests."], "values": {"r²SCAN_gap_without_the_coupling_eV": 5.53, "r²SCAN_gap_with_the_coupling_eV": 5.53, "valence_top_at": "zone-boundary point k = (0.5, 0, 0)", "conduction_bottom_at": "Γ", "valence_spin_splitting_meV": 0, "valence_spin_splitting_coefficient_α_eV_Å": 0, "conduction_spin_splitting_meV": 0, "conduction_spin_splitting_coefficient_α_eV_Å": 0}, "structure": {"cell": {"a": 6.73, "b": 8.36, "c": 14.311, "beta": 92.75}, "sites": [["K", "4e", 0.0136, 0.1425, 0.4024], ["Ba", "4e", 0.4272, 0.5322, 0.7267], ["B", "4e", 0.0388, 0.2085, 0.6796], ["B", "4e", 0.104, 0.5191, 0.3085], ["B", "4e", 0.2956, 0.7276, 0.3977], ["B", "4e", 0.3417, 0.1919, 0.571], ["B", "4e", 0.433, 0.691, 0.0578], ["O", "4e", 0.0576, 0.1178, 0.2064], ["O", "4e", 0.1266, 0.1218, 0.7618], ["O", "4e", 0.1516, 0.1733, 0.5959], ["O", "4e", 0.1666, 0.6665, 0.8413], ["O", "4e", 0.2547, 0.5594, 0.3718], ["O", "4e", 0.2847, 0.7499, 0.4975], ["O", "4e", 0.3801, 0.1586, 0.4792], ["O", "4e", 0.4065, 0.6711, 0.1487], ["O", "4e", 0.4924, 0.2432, 0.6315]], "relaxed_in": "r²SCAN", "starting_structure": "a calculated one from the Materials Project"}, "ground_state": {"method": "r²SCAN", "program": "dft", "energy_above_hull_meV_per_atom": 0, "magnetic_order": "none"}, "notes_on_the_results": {"notes": ["Without the coupling, neither edge is a threefold level that lies clear of the other bands, so no split-off energy is given."]}, "run_times": {"this_property": ["r²SCAN+SOC single point with band energies (64 atoms, 12 k-points, with a search for the band edges over many further k-points): 47 s on 16 vCPUs (AMD EPYC)."]}}